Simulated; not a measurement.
{"formula": "Mn6FeCo", "space_group": "P4/mmm", "property": "phonon spectrum", "method": {"name": "harmonic phonons by finite displacements in r²SCAN", "program": "The DFT code for the forces and phonopy 4.13 for the interpolation, with our own scripts for the force constants and sums", "known_error": "In our tests on crystals that r²SCAN makes magnetic metals, the highest optical frequency at Γ, without any longitudinal shift, was typically 4% from the measured one and at worst 19% (12 crystals), but it gave a stable ferromagnet (hcp Co) a large imaginary mode in two programs."}, "notes": ["The force constants are from frozen waves at 7 distinct wavevectors, on a superlattice that is at least 12 Å across.", "The electrons are smeared by 0.15 eV, which weakens any anomaly that comes from the Fermi surface.", "The sums over the modes are given whether or not the crystal survives to each temperature, and leave out anharmonicity, thermal expansion, the electrons' part and the spins' part.", "The forces are those of its calculated ferrimagnetic order at 0 K.", "The k-points can move a metal's low modes far: in our tests a denser mesh raised one by half in one metal, and made a large imaginary one real in another.", "An instability that the Fermi surface causes between the calculated wavevectors could be missed, as could a weak one to a uniform strain.", "The Debye temperature is that of a Debye spectrum with the same mean frequency, and can lie far from the usual one, which rests on the sound waves.", "The dispersion's lines are in the reciprocal axes of the conventional cell, and run from Γ up to the wave that doubles the primitive cell. A point with * is interpolated, which is least sure for the lowest branches, and can make a real mode imaginary.", "The remaining notes are on the crystal's structure and ground state.", "r²SCAN puts the magnetic metals Cr, Fe and Co too low in energy beside many of their compounds, so one that has been made can seem unstable, most of all where that element is among its competing phases.", "r²SCAN can give a metal moments that are too large, or that the real one lacks, and can choose the wrong order.", "r²SCAN's large moments on Mn made several metals' volumes over 5% too large in our tests."], "caution": "The crystal's structure or ground state is in some doubt; see the notes after the results.", "structure": {"cell": {"a": 5.597, "c": 3.252}, "sites": [["Mn", "2e", 0, 0.5, 0.5], ["Mn", "4j", 0.2491, 0.2491, 0], ["Fe", "1b", 0, 0, 0.5], ["Co", "1d", 0.5, 0.5, 0.5]], "relaxed_in": "r²SCAN", "starting_structure": "a calculated one from the Alexandria database"}, "values": {"has_imaginary_modes": false, "highest_frequency_cm-1": 290, "optical_frequencies_at_gamma_cm-1": [154, 161, 184, 184, 193, 193, 195, 198, 198, 202, 202, 208, 215, 215, 229, 229, 251, 260, 275, 275, 290], "frequencies_at_zone_boundary_cm-1": {"Z": [59, 97, 97, 149, 156, 160, 173, 173, 175, 180, 180, 189, 189, 191, 203, 213, 234, 234, 245, 245, 265, 265, 277, 290], "X": [100, 101, 118, 119, 148, 152, 172, 173, 194, 196, 199, 202, 203, 209, 213, 218, 243, 245, 246, 247, 248, 251, 277, 281], "R": [106, 107, 135, 140, 143, 143, 167, 170, 172, 184, 186, 189, 209, 212, 212, 213, 240, 243, 247, 250, 254, 254, 268, 270], "A": [107, 107, 122, 130, 156, 156, 164, 173, 201, 205, 215, 216, 217, 217, 218, 218, 237, 238, 240, 241, 244, 244, 245, 245], "M": [133, 134, 139, 139, 147, 147, 153, 156, 195, 196, 205, 205, 222, 222, 230, 231, 234, 234, 237, 237, 246, 251, 259, 259]}, "dispersion_cm-1": {"(ζ, 0, 0)": {"ζ = 0": [0, 0, 0, 154, 161, 184, 184, 193, 193, 195, 198, 198, 202, 202, 208, 215, 215, 229, 229, 251, 260, 275, 275, 290], "ζ = 1/8*": [27, 32, 42, 151, 160, 183, 184, 186, 194, 194, 196, 198, 202, 207, 212, 216, 218, 228, 230, 251, 259, 273, 275, 289], "ζ = 1/4*": [53, 62, 82, 139, 163, 165, 181, 190, 191, 194, 197, 203, 203, 204, 208, 222, 228, 229, 234, 250, 257, 268, 275, 286], "ζ = 3/8*": [78, 91, 118, 122, 143, 167, 175, 177, 194, 196, 196, 202, 203, 209, 209, 221, 237, 238, 239, 248, 252, 260, 276, 283], "ζ = 1/2": [100, 101, 118, 119, 148, 152, 172, 173, 194, 196, 199, 202, 203, 209, 213, 218, 243, 245, 246, 247, 248, 251, 277, 281]}, "(ζ, ζ, 0)": {"ζ = 0": [0, 0, 0, 154, 161, 184, 184, 193, 193, 195, 198, 198, 202, 202, 208, 215, 215, 229, 229, 251, 260, 275, 275, 290], "ζ = 1/8*": [39, 44, 58, 152, 156, 182, 183, 186, 188, 194, 195, 198, 205, 214, 215, 215, 216, 228, 230, 251, 258, 272, 274, 288], "ζ = 1/4*": [75, 86, 114, 146, 146, 166, 171, 174, 187, 197, 198, 207, 212, 212, 219, 226, 226, 226, 235, 250, 253, 264, 271, 280], "ζ = 3/8*": [108, 121, 137, 141, 152, 159, 159, 163, 173, 196, 206, 209, 219, 222, 222, 228, 232, 232, 242, 245, 248, 249, 264, 268], "ζ = 1/2": [133, 134, 139, 139, 147, 147, 153, 156, 195, 196, 205, 205, 222, 222, 230, 231, 234, 234, 237, 237, 246, 251, 259, 259]}, "(0, 0, ζ)": {"ζ = 0": [0, 0, 0, 154, 161, 184, 184, 193, 193, 195, 198, 198, 202, 202, 208, 215, 215, 229, 229, 251, 260, 275, 275, 290], "ζ = 1/8*": [50, 50, 60, 158, 159, 171, 171, 185, 188, 188, 194, 194, 195, 195, 211, 225, 225, 236, 236, 258, 264, 273, 273, 289], "ζ = 1/4*": [99, 99, 110, 138, 138, 148, 155, 166, 176, 192, 192, 195, 199, 199, 214, 219, 219, 247, 254, 254, 267, 267, 281, 286], "ζ = 3/8*": [96, 109, 109, 142, 142, 146, 150, 161, 173, 190, 190, 192, 198, 198, 206, 222, 222, 229, 256, 256, 263, 263, 280, 288], "ζ = 1/2": [59, 97, 97, 149, 156, 160, 173, 173, 175, 180, 180, 189, 189, 191, 203, 213, 234, 234, 245, 245, 265, 265, 277, 290]}}, "density_of_states": {"bin_width_cm-1": 20, "percent_of_modes": [0, 0, 0, 1, 3, 5, 6, 8, 11, 15, 13, 13, 15, 9, 1]}, "mean_frequency_cm-1": 198, "mean_frequency_by_element_cm-1": {"Mn": 196, "Fe": 205, "Co": 201}, "debye_temperature_of_the_mean_frequency_K": 379, "widest_gap_cm-1": 0, "zero_point_energy_meV_per_atom": 36.8, "vibrational_free_energy_meV_per_atom": {"50 K": 37, "100 K": 35, "200 K": 21, "298 K": -4, "600 K": -121, "1000 K": -335}, "vibrational_entropy_J_per_K_mol_atoms": {"50 K": 1.3, "100 K": 7.1, "200 K": 19.3, "298 K": 28.2, "600 K": 44.9, "1000 K": 57.5}, "isochoric_heat_capacity_J_per_K_mol_atoms": {"50 K": 3.9, "100 K": 13.4, "200 K": 21.0, "298 K": 23.0, "600 K": 24.5, "1000 K": 24.8}, "isochoric_specific_heat_at_298_K_J_per_g_K": 0.415, "mean_on_site_force_constant_N_per_m": {"Mn": 133, "Fe": 144, "Co": 148}, "rms_displacement_along_one_axis_at_298_K_Å": {"Mn": 0.073, "Fe": 0.067, "Co": 0.067}, "rms_displacement_along_one_axis_at_0_K_Å": {"Mn": 0.042, "Fe": 0.04, "Co": 0.039}, "rms_displacement_by_axis_at_298_K_Å": {"Mn": {"c": 0.078, "perpendicular to c": 0.07}, "Fe": {"c": 0.07, "perpendicular to c": 0.066}, "Co": {"c": 0.072, "perpendicular to c": 0.064}}}, "ground_state": {"method": "r²SCAN", "program": "dft", "energy_above_hull_meV_per_atom": 59, "magnetic_order": "ferrimagnetic"}, "notes_on_the_results": {"notes": ["The zone's boundary is listed only where a wave doubles the cell. The softest mode there has 100% of its kinetic energy on Mn. Mn moves furthest.", "The spectrum has no gap wider than 6 cm⁻¹.", "The remaining notes are on the crystal's structure and ground state.", "The crystal's relaxation moved far from the starting structure.", "The crystal's relaxation began in space group Cmmm with 8 atoms in the primitive cell, and ended within 0.03 Å of the higher symmetry of space group P4/mmm."]}, "run_times": {"this_property": ["r²SCAN single point (8 atoms, 1,024 k-points, spin-polarised): 1.7 min on 4 vCPUs (Intel Xeon).", "r²SCAN single point, 32 runs (spin-polarised): from 55 s (8 atoms, 1,024 k-points) to 21 min (32 atoms, 256 k-points) on 16 vCPUs, summing to 3.3 h.", "phonopy, phonon spectrum and thermal properties from given force constants (8 atoms): 2 s on 4 vCPUs (Intel Xeon).", "phonopy, phonon density of states from given force constants (8 atoms): 2 s on 4 vCPUs (Intel Xeon).", "phonopy, phonon dispersion from given force constants (8 atoms): 1 s on 4 vCPUs (Intel Xeon).", "Together these used 53 vCPU-hours."]}}